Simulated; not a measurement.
{"film": "amorphous Ga–Zn oxide (Ga:Zn = 1:5)", "defect": "an oxygen vacancy", "method": "Plane-wave PAW DFT in VASP 6.6.1, with the potentials In_d, Ga_d_GW, Zn, O and H, at 450 eV, in a periodic amorphous cell of about 72 metal atoms, made self-consistent at the one k-point (¼, ¼, ¼). Each run begins with a rough one in PBEsol, which in a charged cell gives a BRMIX warning, as it starts from neutral atoms. Every run is a single point at a structure that r²SCAN relaxed in our DFT code, in a cell that a learned potential had quenched. A defect's structure is a minimum from a search about one site. It needn't be the lowest there, nor its charge the stable one. The cell has one defect for about 100 O, and a uniform background cancels any charge. Its O are matched to the perfect film's by the least movement, which also names any vacant site, and a distance from the defect is from the nearest of that site and its H. r²SCAN and LAK are meta-GGAs, and HSE06 is a screened hybrid. A shift is a core electron's binding energy, as XPS sees it, less its element's mean in the perfect cell. An initial-state shift has no hole, and is that of the depth of r²SCAN's 1s level, for the metals too. A shift with the hole comes from the cost in total energy of taking an electron from one atom's O 1s, In 3d, Ga 2p or Zn 2p shell and out of the cell, while the valence electrons relax, without spin, and the atoms and the other core electrons are held. That cost less the 1s level's depth is set against its mean over eight O, or two atoms of that metal, drawn at random from the perfect cell, and the difference is added to the initial-state shift. A defect's cell is aligned with the perfect one on the levels of the half of the atoms that lie furthest from the defect. The atoms described are any hydroxyl's O, the nearest metal to any H on metal and, where electrons are trapped, the nearby metal or pair of metals whose spheres gain most s electrons in r²SCAN. Beside an H, those must also match the metals that hold the electrons in our DFT code. If that leaves no O or no metal, the most changed one is added, which is that within 4 Å whose 1s level the defect moves most, up or down. In, Ga and Zn count as bonded to O within 2.65, 2.35 and 2.5 Å, and to H within 2.45, 2.2 and 2.25, and H to O within 1.3.", "film's_making": "The film is modelled by 7 cubic, periodic and stoichiometric cells of 150 atoms, with no surface and no hydrogen of their own. A learned potential cooled each from a melt, at 30 K/ps from 1,900 to 700 K, at no pressure. Most compositions were cooled more slowly, but those like this one then tend to crystallise. 1 more of this film's cells was dropped for beginning to crystallise. r²SCAN relaxed the cells to zero pressure, though a cube keeps a shear stress of about 1 GPa, and aged them: it put a vacancy (neutral, and +2) or a proton at each O, or a hydride beside each metal atom, relaxed, undid that and relaxed again, and kept any form that was over 0.04 eV lower with no O–O or metal–metal bond. A wider search can still find lower ones. A sputtered or ALD film isn't made so, and its structure may differ.", "known_errors": "An initial-state shift can have the wrong sign beside a defect: in our first 450 or so defects, r²SCAN's hole added 0.4 to 1.0 eV at a hydroxyl, and took 0.3 to 1.0 eV from a metal with trapped electrons, 0.2 ± 0.1 from a hydride's metal and 0.1 ± 0.2 from an O beside a vacancy. Beside a charged defect that was alone, with no free carriers, the shifts would be roughly 0.2 eV higher for each positive charge and lower for each negative one, which can be 100% of them, and that isn't added. The few drawn atoms leave the zero of the shifts with a hole unsure by about 0.04 eV, or 8% of a shift of 0.5 eV. In five defects' cells, a cutoff of 600 eV or four k-points moved r²SCAN's shifts by at most 0.01 eV, or 2% of their mean size. Between gases, such shifts were within about 5% of those of PySCF with all electrons, though each metal had only two or three gases. No larger cell was tried, and no second code has repeated a film.", "lab_check": "Against hydroxyls' measured O 1s shifts in eight crystalline hydroxides and oxyhydroxides, r²SCAN's were 14% (0.16 eV) off on average, mostly too small, which passes our bar of 25%. LAK's and HSE06's were 12% off. In amorphous InGaZnO₄, ZnGa₂O₄ and ZnAl₂O₄, seven separations of O 1s from a metal's line, less the same in that metal's own oxide, were 92% (0.23 eV) off in r²SCAN, which misses that bar, though the sources themselves scatter by 0.1 to 0.3 eV. The shifts of metal–metal bonds in GaSe and InSe had the right sign and were 33% too small, but are too few for a test. No shift at a vacancy or a hydride was checked.", "series": "XPS shifts: oxygen vacancies in amorphous Ga–Zn oxide (Ga:Zn = 1:5)", "cell": {"name": "cell 7, site 113", "atoms_with_no_defect": "Ga12 Zn60 O78", "side_Å": 12.29, "film's_density_g/cm³": 5.27}, "charge": "+2", "metals_about_the_vacant_site_in_the_perfect_film": "Zn5", "atoms_within_4_Å_of_the_defect_or_described_below,_by_their_numbers_in_this_cell,_xyz_in_Å": "the vacant site: 0.00 0.00 0.00; Zn 70: 0.96 1.00 -1.80; Zn 27: -2.10 0.76 -0.64; Zn 54: 0.73 -2.05 0.89; O 86: -0.53 2.06 -1.19; O 107: -0.35 -1.07 2.35; Zn 24: -0.79 0.92 2.35; O 105: -0.45 -2.53 -0.66; Zn 39: -0.50 -1.38 -2.28; O 79: 1.42 -0.92 -2.25; O 131: -2.42 1.43 0.98; O 116: -2.06 -0.15 -2.22; Zn 12: 0.28 3.08 0.29; O 113: 2.55 -1.43 1.17; Zn 49: 3.19 0.06 0.10; O 119: 0.50 2.37 2.12; O 126: 2.73 1.49 -1.16; Zn 52: -2.02 -2.01 2.20", "about_this_form": ["The perfect film here is a lower form of the cell, to which the search for this defect led, though the drawn atoms are the first form's.", "The film doesn't go back once this defect is undone, so its changes include a lasting rearrangement."], "atoms": [{"line": "O 1s of atom 116", "is": "the most changed O within 4 Å", "neighbours_(and_how_many_O_each_metal_has)": "Zn at 1.82 Å (3 O), Zn at 1.98 Å (4 O), Zn at 2.03 Å (4 O), Zn at 2.03 Å (4 O)", "from_the_defect_Å": 3.03, "in_the_perfect_film": "Zn at 1.96 Å (4 O), Zn at 1.97 Å (4 O), Zn at 1.97 Å (4 O), Zn at 2.00 Å (4 O)", "moved_from_there_Å": 0.12, "initial-state_shift_in_r²SCAN_eV": 0.75, "of_which_the_change_from_the_perfect_film_eV": 0.58, "shift_with_the_hole_eV": {"r²SCAN": 0.73, "LAK": 0.75, "HSE06": 0.8}}, {"line": "Zn 2p of atom 27", "is": "the most changed metal within 4 Å", "neighbours": "O at 1.79, 1.82 and 2.11 Å; nearest metal Zn at 3.02 Å", "from_the_defect_Å": 2.32, "in_the_perfect_film": "O at 1.87, 1.97, 2.00 and 2.06 Å; nearest metal Zn at 2.80 Å", "moved_from_there_Å": 0.32, "initial-state_shift_in_r²SCAN_eV": 1.33, "of_which_the_change_from_the_perfect_film_eV": 1.15, "shift_with_the_hole_eV": {"r²SCAN": 0.95, "LAK": 0.92, "HSE06": 1.01}}], "other_atoms_within_4_Å": {"columns": "the atom (and its neighbours), its distance from the defect in Å, its initial-state shift in r²SCAN, and the change in that from the perfect film, in eV", "rows": ["Zn 70 (4 O) 2.27 0.40 0.00", "Zn 54 (4 O, was 5 O) 2.35 0.21 0.48", "O 86 (GaZn3) 2.44 0.69 0.52", "O 107 (GaZn3) 2.61 0.45 0.04", "Zn 24 (4 O) 2.65 -0.04 -0.56", "O 105 (Zn4) 2.65 0.41 0.54", "Zn 39 (4 O) 2.71 0.69 0.28", "O 79 (Zn4) 2.81 0.12 0.22", "O 131 (Zn4) 2.97 -0.03 0.00", "Zn 12 (4 O) 3.11 0.13 -0.12", "O 113 (Zn4) 3.15 -0.22 0.32", "Zn 49 (4 O) 3.19 -0.26 0.19", "O 119 (Zn4) 3.22 0.24 0.07", "O 126 (Zn4) 3.32 0.09 -0.01", "Zn 52 (3 O, was 4 O) 3.60 0.54 0.68"]}, "initial-state_shifts_in_r²SCAN_of_the_cell's_77_O": {"mean_change_from_the_perfect_film_of_the_9_within_4_Å_eV": 0.25, "greatest_eV": {"here": 1.09, "at_the_same_sites_in_the_perfect_film": 1.01}, "number_over_+0.8_eV": {"here": 2, "at_the_same_sites_in_the_perfect_film": 1}}, "rough_addition_to_the_shifts_beside_the_defect_if_it_were_alone,_with_no_background_or_free_carriers,_as_a_point_charge_in_the_film's_calculated_static_permittivity_eV": 0.49, "mean_seconds_for_one_hole_on_16_vCPUs,_with_the_last_two_starting_from_r²SCAN's_orbitals": {"the start in PBEsol": 274, "r²SCAN": 297, "LAK": 348, "HSE06": 2464}, "run_times": ["r²SCAN ground state, with core levels and field gradients, in VASP, 2 runs (149 to 150 atoms): 416 to 449 s each on 16 vCPUs (AMD EPYC).", "single points with a core hole in r²SCAN, then LAK, then HSE06, in VASP, 2 runs (149 atoms): 2,740 to 4,028 s each on 16 vCPUs (AMD EPYC).", "LAK ground state, with core levels and field gradients, in VASP (149 atoms): 481 s on 16 vCPUs (Intel Xeon).", "HSE06 ground state, with core levels and field gradients, in VASP (149 atoms): 2,385 s on 16 vCPUs (AMD EPYC)."]}